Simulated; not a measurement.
{"fragment": "SiHCl3", "formula": "SiHCl3", "covered_by": "Si*, 14 in the cell, or 14.4 a nm²", "face": "CsCl-type RuSi(110)", "about": "Part of a network of reactions for the thermal atomic layer deposition of RuSi on itself. The slab was cut from the crystal at rev-vdW-DF2's lattice (a = 2.931 Å), and is 6.3 Å thick, with its lowest 50% of atoms held and Ru and Si outermost. In rev-vdW-DF2 it had the lowest surface energy of 8 endings of 5 low-index faces that aren't polar, each in its smallest cell, at chemical potentials midway between those of the film's equilibria with its two neighbouring solids. In rev-vdW-DF2's tests of this slab with Cl, CO and an adatom, a finer k-mesh than the energies' moved an energy of adsorption by up to 0.03 eV (1.5%), a wider cell (where the site was the same) by 0.02 eV (1.1%), and more held layers by 0.04 eV (2.2%), where the percentages are of those energies' mean size. The film is taken to be this form of the crystal, though it may grow in another, or be amorphous.", "method": "Plane-wave PAW DFT in our DFT code. rev-vdW-DF2 made the structures and vibrations, from starts that learned potentials proposed, and r²SCAN+rVV10, optB88-vdW and RPBE are single points on those structures. optB88-vdW is close kin to rev-vdW-DF2, so their agreement shows little. RPBE has no dispersion, so it binds large fragments too weakly, to the slab and to each other. A star marks what is adsorbed. Energies are electronic, with no zero-point energy unless they say so. PET-MAD ran with D3 dispersion. The slab is Ru32Si32, with its lowest 32 atoms held, in a cell of 0.97 nm² by 27.5 Å, with a dipole correction. Its k-mesh is 2×2 shifted for structures and 3×3 for energies, which are extrapolated from a Gaussian smearing of 0.2 eV. Each energy had a search for lower electronic states. rev-vdW-DF2's also tested for a magnet, and the other methods have spin only where it found one. In a bond or a structure the slab's atoms are marked (s) and the layer's (l), and z is from the slab's highest atom under the layer alone. Atoms count as bonded within 1.22 times the sum of their covalent radii plus 0.1 Å, and hollows of different stacking aren't told apart. Wavenumbers are with the slab held still, so by the reduced mass the stretch of a bond to one of its atoms is too low, by up to about half where that atom is much the lighter. The layer is held still too, so the stretch of a heavy atom's bond to one of its light atoms can be several times too low. The layer serves as the surface. Its atoms stay near their places in the lowest arrangement found in which all touch the slab, and none of the slab's moves by over about 1.8 Å. Each energy is taken against that layer alone. Whatever the equation names is added to the whole layer. Whether such a layer would form, or last at a process's temperature, isn't tested here.", "the_layer_alone_in_rev-vdW-DF2": {"copies_by_their_bonds": {"Si to 1 Ru and 1 Si": 10, "Si to 2 Ru and 1 Si": 4}, "contacts_of_bonding_length_between_copies": {"Si–Si": 22}}, "known_errors": ["Against 9 binding energies of H, O and small molecules on Ru, Rh and Ir, derived from measurements, the mean absolute error was 0.33 eV (29% of the mean size) in rev-vdW-DF2, 0.49 (43%) in r²SCAN+rVV10, 0.33 (29%) in optB88-vdW and 0.29 (25%) in RPBE. In rev-vdW-DF2, all of them were too strong. RPBE's error is mostly that of NH₃ and two alkanes, which it binds too weakly or not at all. In rev-vdW-DF2, 7 differences between them of over 0.2 eV (0.61 on average) were 25% off, and 100% had the right sign. So rev-vdW-DF2 missed our pass mark (0.2 eV and 25%, with differences under 50% off and 85% right in sign). Trends between faces are barely tested. No measured case had a halogen, a precursor or a large ligand, or was on Mo or a compound.", "That check is of clean faces. Among spectators only two values were checked, water's binding among O on Ru and CO's barrier to burning among O on Rh (with 0.44 of a layer, against the measured 0.5), and the mean absolute error was 0.18 eV (20% of the mean size) in rev-vdW-DF2, 0.33 (37%) in r²SCAN+rVV10, 0.18 (21%) in optB88-vdW and 0.27 (30%) in RPBE. These are too few for a pass.", "A lower arrangement may exist. A fragment that is no step's reactant has seldom had such a start.", "Of 161 random states and tops on covered faces, a search twice as long from another seed found one lower by over 0.1 eV for 29 (18%), by 1.12 eV at most, and only a higher one for 25. It found one for 1 of the 2 that had none.", "In 14 random cases with no spin in the narrower cells, VASP's r²SCAN+rVV10 gave the saddles' heights over their two ends within 0.008 eV of this program's on average (1.0% of their mean size), and 0.04 eV at worst."], "search": "The learned potential PET-MAD relaxed 112 starts, and then 64 changes to the lowest. The starts brought the free molecule down onto the layer, so a lower form may lie behind a barrier. Another learned potential relaxed the lowest again, with more starts. DFT relaxed 5 of the proposed structures.", "reaction": "SiHCl3(g) → SiHCl3*", "its_energy_eV": {"covered": {"rev-vdW-DF2": -0.41, "r²SCAN+rVV10": -0.43, "optB88-vdW": -0.52, "RPBE": 0.22, "range": "0.74 eV, 187% of their mean size (0.11 eV without RPBE)", "signs": "differ, but only by RPBE's"}, "clean": {"rev-vdW-DF2": -0.39, "r²SCAN+rVV10": -0.52, "optB88-vdW": -0.43, "RPBE": 0.53}}, "rise_from_the_clean_face_eV": {"rev-vdW-DF2": -0.02, "r²SCAN+rVV10": 0.1, "optB88-vdW": -0.1, "RPBE": -0.31, "range": "0.41 eV, 309% of their mean size (0.20 eV without RPBE)", "signs": "differ"}, "in_rev-vdW-DF2": {"bonded": "no bond to the slab", "bonded_on_the_clean_face": "Cl to 1 Ru (×2)", "bonds_to_the_slab_Å": "none, and the nearest contact is 3.82 Å", "own_bonds_Å": {"Cl1–Si2": 2.05, "Si2–H3": 1.48, "Si2–Cl4": 2.05, "Si2–Cl5": 2.05}, "bader_charge_e": -0.04, "bader_charges_e": {"Cl1": -0.74, "Si2": 2.8, "H3": -0.62, "Cl4": -0.74, "Cl5": -0.74}, "work_function_eV": {"the_layer_alone": 4.31, "with_it": 3.98}, "wavenumbers_cm-1": "9 15 16 41 45 46 163 164 234 466 562 563 767 769 2234", "structure_Å": "Cl1 0.00 0.00 5.56; Si2 1.84 -0.49 6.30; H3 1.78 -0.51 7.78; Cl4 3.22 0.89 5.70; Cl5 2.39 -2.34 5.63"}, "notes": ["SiHCl3* is bound differently on the clean face (Cl to 1 Ru (×2)), so the two faces' values are of unlike states."], "doubts": ["Some of these results are doubtful; see the notes after them."], "notes_on_the_results": {"doubts": ["In rev-vdW-DF2 2 of 5 starts of SiHCl3* on the clean face didn't stay as they were. The lowest of those became SiCl3* + H*, 0.90 eV below the given state, which may be short-lived.", "On PET-MAD 36 of 112 starts of SiHCl3* on the clean face broke up, so it may split as it lands. Its state is only the lowest that stayed whole."]}, "run_times": ["a search for a fragment's layers with the learned potential PET-MAD (84 atoms): 1,604 s on 16 vCPUs (AMD EPYC).", "anneals by molecular dynamics, and relaxations with a learned potential, and not DFT (78 atoms): 102 s on one shared H100.", "relaxations with a learned potential, and not DFT, 2 runs (78 to 83 atoms): 2 to 14 s each on one shared H100.", "rev-vdW-DF2 relaxation of a slab in our DFT code, 9 runs (78 to 83 atoms): 53 to 364 s each on 16 vCPUs (AMD EPYC, Intel Xeon).", "rev-vdW-DF2 single point on a slab in our DFT code, with a search for lower electronic states, 4 runs (78 to 83 atoms): 35 to 353 s each on 16 vCPUs (AMD EPYC, Intel Xeon).", "a search for a fragment's poses with the learned potential PET-MAD (83 atoms): 320 s on 16 vCPUs (AMD EPYC).", "r²SCAN+rVV10 single point on a slab in our DFT code, with a search for lower electronic states, 2 runs (78 to 83 atoms): 134 to 169 s each on 16 vCPUs (Intel Xeon).", "optB88-vdW single point on a slab in our DFT code, with a search for lower electronic states, 2 runs (78 to 83 atoms): 30 to 57 s each on 16 vCPUs (AMD EPYC, Intel Xeon).", "RPBE single point on a slab in our DFT code, with a search for lower electronic states, 2 runs (78 to 83 atoms): 29 to 128 s each on 16 vCPUs (AMD EPYC, Intel Xeon).", "rev-vdW-DF2 force constants of an adsorbate by finite differences in our DFT code (83 atoms): 409 s on 16 vCPUs (Intel Xeon)."]}